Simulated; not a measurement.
{"formula": "V6WGe", "space_group": "Pm-3", "property": "Bader charges", "method": {"name": "r²SCAN, with Bader's analysis of the density", "program": "our DFT code", "known_error": "In our tests on over 100 crystals, our DFT code's and VASP's mean charges of an element differed by 0.01 e in the median, and by about 0.3 e at most, in perchlorates, where our DFT code's match a calculation with all the electrons."}, "notes": ["A Bader charge is not an oxidation state: in a salt it's usually smaller, and in an alloy it also counts how the atoms share the space.", "Our own script averages the atoms' charges, and gives any maximum of the density on a bond between two like atoms of a non-metal or metalloid to those atoms.", "Electrons between the atoms, as in an electride, count as an atom's unless the density has a maximum there.", "The values leave out spin–orbit coupling."], "values": {"mean_charges_e": {"V": 0.51, "W": -1.68, "Ge": -1.35}, "mean_basin_volumes_Å3": {"V": 11.5, "W": 21.7, "Ge": 18.8}}, "structure": {"cell": {"a": 4.787}, "sites": [["V", "6f", 0.2468, 0, 0.5], ["W", "1a", 0, 0, 0], ["Ge", "1b", 0.5, 0.5, 0.5]], "relaxed_in": "r²SCAN", "starting_structure": "a calculated one from the Alexandria database"}, "ground_state": {"method": "r²SCAN", "program": "our DFT code", "energy_above_hull_meV_per_atom": 37, "magnetic_order": "none"}, "run_times": {"this_property": ["Our DFT code, r²SCAN single point with Bader charges (8 atoms, 864 k-points): 42 s on 4 vCPUs (AMD EPYC)."]}}